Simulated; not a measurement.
{"formula": "Y4CoCr3O12", "space_group": "P-1", "property": "electronic permittivity and Born charges", "method": {"name": "HSE06 perturbation theory, with the ions held, on the structure from r²SCAN+U (U = 2.3 eV on Co and 1 eV on Cr), in its magnetic order", "program": "dft", "known_error": "In our tests of HSE06 on 15 magnetic insulators, beside four in which it gave no value or didn't finish, the electronic permittivity was typically 6% from the measured one, and no crystal's mean error was much over 10%, except in two compounds of Eu, whose values were 20 and 51% too high."}, "notes": ["The indices and the reflectance, at normal incidence, hold well below the gap and above the vibrations, and the polarisability is by Clausius and Mossotti's relation. A single permittivity is a mean over directions, and the single index and the reflectance follow from the mean electronic permittivity. The principal indices are listed lowest first, and the birefringence is their spread.", "Tensors have x along a and y in the plane of a and b, and a Born tensor is that of the atom at its site's listed position, with a row for each direction of the field. An element's sites are numbered in the structure's order.", "The structure's stability wasn't tested in HSE06.", "The remaining notes are on the crystal's structure and ground state.", "In our tests on oxides, the gap in r²SCAN with a U missed measured ones by 0.5 eV on average, and was about as often too wide as too narrow.", "r²SCAN+U can choose the wrong magnetic order, or give one to a crystal that really has none."], "structure": {"cell": {"a": 5.223, "b": 5.51, "c": 7.506, "alpha": 90.28, "beta": 90.11, "gamma": 90.1}, "sites": [["Y", "2i", 0.0164, 0.4309, 0.2478], ["Y", "2i", 0.4806, 0.9334, 0.2481], ["Co", "1a", 0, 0, 0], ["Cr", "1b", 0, 0, 0.5], ["Cr", "1e", 0.5, 0.5, 0], ["Cr", "1h", 0.5, 0.5, 0.5], ["O", "2i", 0.105, 0.9664, 0.7539], ["O", "2i", 0.1921, 0.7017, 0.0529], ["O", "2i", 0.1926, 0.6978, 0.4471], ["O", "2i", 0.3017, 0.197, 0.0531], ["O", "2i", 0.3065, 0.1976, 0.4462], ["O", "2i", 0.3969, 0.4658, 0.7505]], "relaxed_in": "r²SCAN+U (U = 2.3 eV on Co and 1 eV on Cr)", "starting_structure": "a guess, made by putting other elements into another crystal's structure, and relaxing or resizing it with learned potentials"}, "values": {"electronic_permittivity": 4.82, "refractive_index": 2.2, "principal_refractive_indices": [2.18, 2.192, 2.217], "birefringence": 0.036, "reflectance_below_the_gap": 0.14, "electronic_polarisability_Å3_per_formula_unit": 28.9, "electronic_permittivity_tensor": [[4.81, -0.01, -0.01], [-0.01, 4.91, 0.01], [-0.01, 0.01, 4.75]], "born_charges_e": [{"site": "Y1", "mean": 3.87, "tensor": [[3.9, 0.19, 0.03], [0.16, 4.0, 0.03], [0.04, 0.07, 3.71]]}, {"site": "Y2", "mean": 3.86, "tensor": [[4.04, -0.25, 0.01], [-0.16, 3.84, -0.01], [-0.06, -0.01, 3.7]]}, {"site": "Co", "mean": 2.76, "tensor": [[2.64, -0.21, 0.18], [0.08, 2.89, 0.13], [-0.2, 0.16, 2.76]]}, {"site": "Cr1", "mean": 3.38, "tensor": [[3.19, -0.17, -0.3], [0.09, 3.48, -0.08], [0.35, -0.25, 3.47]]}, {"site": "Cr2", "mean": 3.41, "tensor": [[3.35, 0.44, -0.46], [-0.28, 3.56, 0.16], [0.26, 0.2, 3.32]]}, {"site": "Cr3", "mean": 3.37, "tensor": [[3.27, 0.21, 0.24], [-0.06, 3.47, -0.09], [-0.17, -0.11, 3.38]]}, {"site": "O1", "mean": -2.3, "tensor": [[-2.01, -0.31, 0.07], [-0.34, -1.74, -0.02], [-0.03, 0.05, -3.16]]}, {"site": "O2", "mean": -2.32, "tensor": [[-2.46, 0.62, -0.12], [0.69, -2.72, 0.09], [-0.13, 0.1, -1.78]]}, {"site": "O3", "mean": -2.42, "tensor": [[-2.51, 0.63, 0.1], [0.62, -2.77, -0.16], [0.05, -0.14, -1.98]]}, {"site": "O4", "mean": -2.31, "tensor": [[-2.47, -0.68, 0.18], [-0.62, -2.7, 0.14], [0.06, 0.07, -1.76]]}, {"site": "O5", "mean": -2.42, "tensor": [[-2.52, -0.61, -0.1], [-0.61, -2.75, -0.16], [-0.04, -0.14, -1.97]]}, {"site": "O6", "mean": -2.43, "tensor": [[-2.19, 0.27, 0], [0.34, -1.87, 0.01], [-0.01, 0, -3.23]]}]}, "ground_state": {"method": "r²SCAN+U", "program": "dft", "energy_above_hull_meV_per_atom": 4, "magnetic_order": "ferrimagnetic"}, "run_times": {"this_property": ["HSE06 single point (20 atoms, 24 k-points, spin-polarised): 5.2 min on 16 vCPUs (AMD EPYC).", "HSE06 DFPT permittivity and Born charges with their ground state (20 atoms, 24 k-points, further k-points of its own for the field's response, spin-polarised): 6.5 min on 32 vCPUs (AMD EPYC).", "Together these used 4.9 vCPU-hours."]}}